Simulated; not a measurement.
{"formula": "TlHoSe2", "space_group": "R-3m", "property": "band gap", "method": {"name": "HSE06, without phonons or spin–orbit coupling, but for the values that name the coupling", "program": "our DFT code", "known_error": "In our tests on six semiconductors with 4f electrons in the core, HSE06's gap was narrower than the measured one, mostly an edge of absorption, by 0.35 eV on average and by up to 0.6."}, "notes": ["HSE06's band edges were sought on its k-mesh, at points where the ground state's bands lie at or near their edges, and where its own levels pointed to a narrower gap. So a place that symmetry doesn't fix is usually taken from those bands, and is only rough.", "Real 4f levels can lie within the gap, and absorb light below it.", "Coordinates of k are in the reciprocal axes of the conventional cell.", "The remaining notes are on the crystal's structure and ground state.", "Ho is calculated as trivalent, with its 4f electrons held in the core, so their moment and levels are left out. Its PAW file is pslibrary's, regenerated with an added f projector that was set by agreement with VASP.", "The ground state's values with spin–orbit coupling are our DFT code's without it, plus the changes that VASP finds in r²SCAN, since our DFT code can't add it with our PAW files that hold 4f electrons in the core."], "caution": "The crystal's structure or ground state is in some doubt; see the notes after the results.", "values": {"band_gap_eV": 1.67, "gap_type": "indirect", "valence_top_at": "zone-boundary point k = (0, 0, 1.5)", "conduction_bottom_at": "near k = (0, 0.44, 1.16)", "least_direct_gap_eV": 2.54, "least_direct_gap_at": "zone-boundary point k = (0, 0, 1.5)", "band_gap_with_spin_orbit_eV": 1.56, "least_direct_gap_with_spin_orbit_eV": 2.38}, "structure": {"cell": {"a": 4.108, "c": 23.094}, "sites": [["Tl", "3a", 0, 0, 0], ["Ho", "3b", 0, 0, 0.5], ["Se", "6c", 0, 0, 0.2349]], "relaxed_in": "r²SCAN+rVV10", "starting_structure": "a calculated one from the Materials Project"}, "ground_state": {"method": "r²SCAN+rVV10", "program": "our DFT code", "energy_above_hull_meV_per_atom": 0, "band_gap_eV": 1.41, "band_gap_with_spin_orbit_eV": 1.3, "magnetic_order_without_4f_moments": "none"}, "notes_on_the_results": {"notes": ["The gap with spin–orbit coupling is HSE06's, less the 0.11 eV that the coupling takes from the gap in VASP's r²SCAN on this structure. That is only an estimate, and may be too wide, since VASP's band edges weren't searched for. The least direct gap with it is estimated in the same way. The coupling can't be added in our DFT code, since our PAW files with 4f electrons in the core are only scalar-relativistic.", "The remaining notes are on the crystal's structure and ground state.", "The ground state's band edges weren't searched for again with spin–orbit coupling, so its gap with that may be too wide."]}, "run_times": {"this_property": ["Our DFT code, HSE06 single point with band energies (4 atoms, 196 k-points, bands at 5 k-points): 67 s on 16 vCPUs (AMD EPYC)."]}}